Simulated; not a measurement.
{"formula": "Ba2Pt4SnAs3", "space_group": "P-4m2", "property": "Bader charges", "method": {"name": "r²SCAN, with Bader's analysis of the density", "program": "our DFT code", "known_error": "In our tests on over 100 crystals, our DFT code's and VASP's mean charges of an element differed by 0.01 e in the median, and by about 0.3 e at most, in perchlorates, where our DFT code's match a calculation with all the electrons."}, "notes": ["Sites are numbered by element in the order of the structure's list, and are given only where an element's atoms differ by 0.05 e or more.", "A Bader charge is not an oxidation state: in a salt it's usually smaller, and in an alloy it also counts how the atoms share the space.", "Our own script averages the atoms' charges, and gives any maximum of the density on a bond between two like atoms of a non-metal or metalloid to those atoms.", "Electrons between the atoms, as in an electride, count as an atom's unless the density has a maximum there.", "The values leave out spin–orbit coupling."], "values": {"mean_charges_e": {"Ba": 1.31, "Pt": -0.75, "Sn": 0.62, "As": -0.08}, "charges_of_unlike_sites_e": {"Pt1": -0.54, "Pt2": -0.55, "Pt3": -0.96, "As1": -0.11, "As2": -0.06}, "mean_basin_volumes_Å3": {"Ba": 23.9, "Pt": 23.3, "Sn": 19.4, "As": 19.2}}, "structure": {"cell": {"a": 4.604, "c": 10.291}, "sites": [["Ba", "2g", 0, 0.5, 0.2437], ["Pt", "1a", 0, 0, 0], ["Pt", "1b", 0.5, 0.5, 0], ["Pt", "2g", 0, 0.5, 0.6293], ["Sn", "1c", 0.5, 0.5, 0.5], ["As", "1d", 0, 0, 0.5], ["As", "2g", 0, 0.5, 0.8808]], "relaxed_in": "r²SCAN", "starting_structure": "a calculated one from the Alexandria database"}, "ground_state": {"method": "r²SCAN", "program": "our DFT code", "energy_above_hull_meV_per_atom": 123, "magnetic_order": "none"}, "run_times": {"this_property": ["Our DFT code, r²SCAN single point with Bader charges (10 atoms, 384 k-points): 79 s on 4 vCPUs (Intel Xeon)."]}}